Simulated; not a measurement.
{"formula": "PbAs2O6", "space_group": "P-31m", "property": "point defect", "of": {"defect": "interstitial Pb"}, "method": {"name": "r²SCAN supercell at one k-point, searched from several starting structures in PBEsol, relaxed in VASP, given its energies by single points in our DFT code, corrected for its size, and set against HSE06's band edges", "program": "VASP 6.6.1 for the supercells' structures, with our DFT code for their energies, our DFT code for the band edges and the permittivity, our DFT code for the search for higher spins, and pydefect 0.10.1 for the correction", "known_error": "This sort of defect wasn't checked systematically, but donors' levels deeper than 0.1 eV were 0.4 eV from measured ones on average, and anion vacancies' 0.6 eV; formation energies were 0.5 eV off for Schottky and Frenkel pairs, nearly all in halides, and a like calculation of neutral oxygen vacancies was 0.8 eV off. All those tests but the oxygen vacancies' had VASP's energies for the supercells, and not our DFT code's. For those energies the cells weren't relaxed again in our DFT code, which would usually change the energies only slightly. A capture's relaxation and emission peak are more sensitive to that."}, "notes": ["Charges from +4 to 0 were calculated, in a supercell of 72 atoms whose images lie 9.8 Å apart. There, at one mean-value k-point, away from Γ, VASP relaxed eleven defect structures with PBEsol, and then, with r²SCAN, the best at each charge that the defect held. A relaxation stops, often at its first step in the second functional, once it is predicted to gain under 4 meV more in the first or 8 meV in the second, and that gain is counted. One that runs out of steps may have up to 50 meV left. The size correction (after Kumagai and Oba) uses a static permittivity of 15 to 26 by axis.", "O₂ is taken as no richer than at 1000 K and 1 bar, and all else is at 0 K.", "The remaining notes are on the crystal's structure and ground state.", "The gap in r²SCAN is typically 20 to 30% too narrow, by our tests.", "With spin–orbit coupling a gap in r²SCAN is usually too narrow, so it needn't be nearer the real one than the gap without."], "caution": "Some of these results are doubtful; see the notes after them.", "structure": {"cell": {"a": 4.889, "c": 5.528}, "sites": [["Pb", "1a", 0, 0, 0], ["As", "2d", "1/3", "2/3", 0.5], ["O", "6k", 0.3841, 0, 0.3127]], "relaxed_in": "r²SCAN", "starting_structure": "a calculated one from the Materials Project"}, "values": {"host_band_gap_eV": 3.86, "stable_charges": [2, 1, 0], "further_charges_may_be_stable": true, "transition_levels": [{"charges": "+2/+1", "above_valence_band_eV": 2.96, "below_conduction_band_eV": 0.9}, {"charges": "+1/0", "above_valence_band_eV": 3.18, "below_conduction_band_eV": 0.68}], "formation_energy_with_fermi_level_at_valence_band_top_eV": {"+2": 0.08, "+1": 3.05, "0": 6.22}, "formation_energy_with_fermi_level_in_mid_gap_eV": 3.94, "growth_for_these_energies": {"favours_the_defect": "most", "chemical_potentials_from_elements_at_0_K_eV": {"Pb": -1.65}, "in_equilibrium_with": ["solid Pb₃(AsO₄)₂ from the Materials Project", "solid As₂O₃ from the Materials Project"]}, "opposite_growth": {"chemical_potentials_from_elements_at_0_K_eV": {"Pb": -2.91}, "in_equilibrium_with": ["O₂ gas at 1000 K and 1 bar", "solid AsO₂ from the Materials Project"], "adds_to_formation_energy_eV": 1.26}, "unpaired_electrons": {"+2": 0, "+1": 1, "0": null}, "capture_of_a_carrier": {"charge_before": 1, "captures": "hole", "zero_phonon_line_eV": 2.96, "relaxation_energy_eV": 0.73, "mean_phonon_energy_meV": 55, "huang_rhys_factor": 13.3, "classical_barrier_to_nonradiative_capture_eV": 1.72, "emission_peak_if_radiative_eV": 2.24, "emission_width_at_300_K_eV": 0.53}}, "ground_state": {"method": "r²SCAN", "program": "our DFT code", "energy_above_hull_meV_per_atom": 0, "magnetic_order": "none"}, "notes_on_the_results": {"notes": ["Aligned by the mean electrostatic potential, HSE06's valence-band top lies 0.49 eV below r²SCAN's, and its conduction-band bottom 0.39 eV above r²SCAN's, whose gap is 2.99 eV with the supercell's settings. These values leave out spin–orbit coupling, which narrows the ground state's gap by 0.17 eV. Unless it is said below, a deep level stays put while those edges move, so its depth changes by that edge's shift.", "The formation energies and levels are from single points in our DFT code with r²SCAN, at the same k-point, on the structures that VASP relaxed: the perfect cell's and the defect's at charges of +4, +3, +2, +1 and 0. The elements' energies are our DFT code's too, as the chemical potentials are. The structures, the spins, the orbitals that decide which states count and the relaxation that follows a capture are VASP's. So are r²SCAN's own gap and band edges above.", "At a charge of +2, it has 6 O at 2.45 Å. At a charge of +1, with one unpaired electron and 60% of the atoms' spin on three Pb, it has 6 O at 2.42 to 2.57 Å. At a charge of 0, with two unpaired electrons, it has 6 O at 2.54 to 2.57 Å and 3 Pb at 3.06 Å.", "From its element at 0 K, whatever else that would form, it costs 1.65 eV less.", "Where a closed shell's last filled and first empty orbitals lay close in energy and were at least partly localised, our DFT code relaxed it in r²SCAN both without spin and as a triplet. For the charge of +4, where they lay 0.24 eV apart, the triplet puts a hole into the valence band, and so isn't counted as a state of the defect; its total energy is 0.20 eV higher than the closed shell's. For the charge of 0, where they lay 0.51 eV apart, the triplet was then relaxed in VASP too, and there it lies 0.11 eV lower than the closed shell, and so takes its place. So the spin at 0 is unsure in r²SCAN. No state with opposed spins and no net moment was sought.", "At a charge of +1 the defect can capture a hole from the valence-band top, which frees 2.96 eV. The atoms then move, by 4.2 amu^½ Å in mass-weighted distance, and give 0.73 eV to phonons, so the emission peaks at 2.24 eV. Of that relaxation, 0.36 eV is the correction for the cell's size, mostly for the ions' polarisation beyond it. The motion and its forces are only those within the cell. By the forces that set off that motion, the phonons' mean energy is 55 meV, and so the Huang–Rhys factor is 13. That makes the band 0.47 eV wide at half its height in the cold, and 0.53 eV at 300 K. The two states' parabolas cross 1.7 eV up, which is the classical barrier to capture without light. Any error in HSE06's gap passes into these energies. Stiff modes rule the phonons' mean energy, so the Huang–Rhys factor is a lower bound. In our tests in GaN, this method's emission peaks were 0.15 to 0.9 eV too low.", "No run was made at a negative charge, since the search stops where PBEsol shows no level of the defect's own for more electrons, so such a state isn't ruled out.", "This method gives each carrier all of its band edge's move from r²SCAN to HSE06, or none of it, though a carrier may really take a part. Carriers that several atoms near the defect share are given none, which may leave the calculated state too low at a charge of +4. Carriers in a wide orbital are given all of it, which raises the calculated state by 0.5 eV at a charge of +3, and may be too much. So the energy at a charge of +4 or +3 turns on that, and isn't settled.", "These numbers aren't settled, and are only for information. With the Fermi level at the valence-band top, the formation energy came out at 0.53 eV at a charge of +4 and 0.66 eV at +3.", "The charge +1 is stable by only 0.11 eV, which is within this method's error, so it may not be stable at all. Each charge's spin was chosen at a k-point that splits degenerate levels, and in PBEsol unless another came close there or a triplet was run as above, so a higher one may be the true one. Only its likeliest places were calculated, so a lower one may have been missed. Only the nearest neighbours are listed, so longer bonds may be left out. In such a compound of Pb, HSE06's gap may be too wide as well as too narrow, and the levels' depths err with it. The edges' error also passes into the formation energies of charged states, and of those with a shallow or localised carrier."]}, "run_times": {"this_property": ["Our DFT code, r²SCAN single point (9 atoms, 81 k-points): 6 s on 4 vCPUs (Intel Xeon).", "Our DFT code, HSE06 single point with band energies (9 atoms, 4×4×4 k-mesh, bands at 1 k-point): 9 s on 16 vCPUs (Intel Xeon).", "Our DFT code, r²SCAN single point with band energies (9 atoms, 6×6×6 k-mesh, bands at 4 k-points): 6 s on 4 vCPUs (Intel Xeon).", "Our DFT code, r²SCAN DFPT Γ-point phonons, permittivity and Born charges with their ground state (9 atoms, 81 k-points, further k-points of its own for the field's response): 8 s on 16 vCPUs (AMD EPYC).", "pydefect, finite-size charge corrections, 16 runs: 2 to 4 s each on 4 vCPUs, summing to 51 s.", "Our DFT code, r²SCAN relaxation of a supercell's atoms, to compare its spins, 4 runs (73 atoms, 1 k-point): from 1.9 min (7 steps) to 13 min (spin-polarised, 8 steps) on 4 vCPUs (Intel Xeon), summing to 21 min.", "Our DFT code, r²SCAN single point, 6 runs (1 k-point): from 14 s (72 atoms) to 49 s (73 atoms, spin-polarised) on 4 vCPUs (Intel Xeon), summing to 3.1 min.", "Its runs, timed or not, include those on the perfect crystal, and any on an element, but not those behind its hull of competing phases."]}}